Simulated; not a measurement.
{"material": "amorphous Si₄₄B₃₇P₁₉ oxide", "nominal_atomic_percent": {"B": 12.71, "O": 65.64, "P": 6.53, "Si": 15.12}, "how_its_cells_were_made": "The learned potential PET-MAD-S 1.6 cooled 6 melts of about 99 atoms (starting temperature 4300 to 4500 K) at 120 K/ps, with its pressure corrected to DFT's, to 45% of their starting temperature, and then to 300 K in a few ps. VASP, in r²SCAN+rVV10 without spin, then relaxed each glass's atoms and volume at 0 K. Springs kept the hot anions from pairing. So fast a quench leaves more disorder than a real glass has, and the composition may really crystallise or unmix.", "cell": "Number 3 of 6. One cell's values scatter about the glass's.", "atoms_in_the_cell": {"B": 13, "O": 67, "P": 7, "Si": 15}, "structure": {"method": "A learned potential's quench, last relaxed in r²SCAN+rVV10 by our DFT code.", "cubic_cell_side_angstrom": 11.342, "positions_angstrom": {"B": [[2.13, 0.06, 10.76], [10.39, 6.43, 5.53], [8.02, 7.14, 5.9], [6.32, 1.21, 10.87], [10.9, 1.23, 2.39], [4.61, 8.97, 11.3], [1.84, 10.95, 4.91], [3.94, 5.85, 1.19], [3.61, 1.11, 3.58], [6.96, 8.16, 10.98], [4.15, 7.24, 5.52], [8.83, 5.54, 0.5], [6.38, 5.47, 0.36]], "O": [[0.91, 10.83, 10.96], [0.6, 0.03, 5.25], [10.44, 1.45, 3.66], [7.23, 6.11, 5.38], [7.57, 5.86, 0.92], [7.22, 3.03, 8.76], [6.51, 8.08, 2.93], [6.1, 2.54, 11.06], [10.45, 9.45, 1.2], [10.85, 9.19, 3.72], [7.69, 7.59, 9.95], [5.26, 5.61, 1.07], [2.21, 2.83, 8.55], [3.45, 7.13, 1.16], [3.68, 9.27, 10.3], [9.35, 4.32, 0.73], [5.74, 6.22, 7.34], [2.95, 7.19, 8.87], [9.59, 6.5, 11.18], [10.99, 4.49, 2.77], [10.46, 3.71, 8.34], [5.95, 3.98, 6.03], [9.27, 6.1, 8.78], [1.1, 2.6, 4.85], [2.67, 0.25, 4.05], [1.87, 2.72, 2.27], [10.11, 8.42, 9.6], [5.03, 8.23, 5.85], [8.47, 9.86, 2.72], [11.28, 6.43, 4.51], [2.91, 9.32, 7.56], [7.62, 8.78, 0.68], [5.72, 0.29, 0.29], [5.28, 8.59, 8.4], [4.65, 6.0, 5.13], [2.99, 0.22, 0.45], [3.63, 2.43, 4.02], [2.01, 4.79, 3.91], [2.66, 5.02, 9.99], [3.09, 4.81, 1.4], [1.66, 9.09, 1.44], [2.39, 0.84, 7.01], [10.55, 2.13, 1.42], [9.08, 7.71, 2.41], [9.3, 7.24, 5.49], [0.55, 5.9, 8.78], [0.68, 4.04, 0.41], [10.55, 5.51, 6.53], [0.69, 8.28, 6.8], [1.34, 7.12, 10.98], [2.47, 0.54, 9.51], [5.62, 8.09, 10.94], [4.58, 9.63, 1.15], [4.65, 3.5, 9.13], [0.36, 0.15, 2.11], [1.06, 6.66, 2.24], [7.51, 8.06, 6.79], [2.27, 9.69, 5.25], [7.14, 0.76, 9.84], [2.81, 7.4, 5.77], [9.12, 1.47, 8.6], [6.99, 0.9, 7.3], [4.45, 0.68, 2.58], [0.32, 1.31, 8.5], [10.38, 1.95, 6.28], [2.94, 2.79, 11.1], [6.43, 5.02, 10.4]], "P": [[5.9, 5.43, 5.96], [7.56, 1.49, 8.49], [1.87, 1.31, 8.28], [9.25, 7.28, 9.84], [9.91, 9.08, 2.63], [2.03, 8.67, 6.39], [7.68, 8.53, 2.22]], "Si": [[0.68, 5.59, 3.39], [4.41, 11.25, 1.17], [1.82, 6.35, 9.65], [3.7, 8.61, 8.8], [2.16, 3.59, 0.93], [11.29, 1.49, 5.03], [1.85, 7.51, 1.13], [0.56, 10.24, 1.1], [10.72, 3.73, 1.35], [10.4, 2.16, 7.88], [3.14, 3.53, 9.67], [5.94, 7.87, 7.14], [10.57, 5.31, 8.1], [6.1, 3.57, 9.81], [2.2, 3.17, 3.83]]}}, "density": {"method": "The volume that VASP's r²SCAN+rVV10 gave after the learned potential's quench.", "known_error": "It was 4% from the measured density (root mean square) in 45 oxide glasses and dense films.", "g_per_cm3": 2.11}, "thermal_conductivity": {"method": "Calculated by the harmonic theory of Allen and Feldman, in r²SCAN+rVV10 without spin, by our plane-wave PAW DFT code. That relaxed the cell's atoms again at its volume, to 0.003 eV/Å, and found its force constants by perturbation theory, at 500 eV and Γ. They were interpolated to 4×4×4 wavevectors, with the long-ranged forces of the Born charges. A mode's diffusivity sums its couplings to the others by the heat flux, and we gave that sum's delta function a Gaussian's standard deviation of 1.7 meV, which is four spacings of the lower half of the modes. The modes have Bose–Einstein statistics, and the structure is frozen at every temperature. Anharmonicity, the long free paths of sound waves, any electrons' heat and a film's interfaces are left out.", "known_error": "It usually reads low, and it failed its check on films. For about 55 bulk oxide glasses at room temperature, it gave a median 0.8 of the measured value, and 0.65 to 1.1 for eight in ten. About a quarter of those were measured as diffusivities, which we multiplied by our own heat capacities. For 19 oxide and nitride films the median was 0.8 too, but that range was 0.5 to 1.6, and it predicted the changes between one laboratory's films no better than assuming none. In–Zn and In–Ga–Zn oxides read 0.45 to 0.75, and no oxide of Hf or Zr could be checked. Other temperatures are nearly unchecked, and the cold values can be much lower still, as Si₃N₄'s was at 100 K.", "at_300_k_w_per_m_k": 0.566, "along_x_y_and_z_at_300_k_w_per_m_k": [0.661, 0.514, 0.523], "by_temperature_w_per_m_k": {"100 K": 0.274, "150 K": 0.378, "200 K": 0.457, "250 K": 0.518, "300 K": 0.566, "400 K": 0.636, "500 K": 0.684, "600 K": 0.717}}, "dielectric_response": {"method": "Perturbation theory in r²SCAN+rVV10 by our DFT code, on a shifted 2×2×2 mesh, with the ions' part from the harmonic modes at Γ. One soft mode can dominate that part in a cell.", "known_error": "These weren't themselves checked against measurements. In 356 oxide cells both constants were a median 2% above those of a method in VASP, whose static constant erred by about 25% against measured oxides. That one was 1.6 to 1.8 times too high for five of nine films with much La or Zr, and only 0.4 to 0.6 of the four highest measured constants, those of Nb₂O₅, SrTa₂O₆, LaLuO₃ and a bismuth borate.", "electronic_dielectric_constant": 2.13, "static_dielectric_constant": 3.67, "mean_born_charges_e": {"B": 2.3, "O": -1.49, "P": 3.15, "Si": 3.21}}, "run_times": ["r²SCAN+rVV10 relaxation, perturbation theory with a field and Allen–Feldman sums in our DFT code (102 atoms): 341 s on 16 vCPUs (AMD EPYC)."]}